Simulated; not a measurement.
{"formula": "TlAgFe2Br8", "space_group": "C2/m", "property": "magnetic ground state among collinear orders", "method": {"name": "r²SCAN+U+rVV10 (U = 2.5 eV on Fe)", "program": "dft", "known_error": "On oxides and halides with a U in our tests, it told rightly whether a magnet has a net moment or is an antiferromagnet in 158 of 184, missed measured ordered moments by 0.3 μB on average, and gave an order to 10 of 11 that really have none. Its competing phases and elements may have used any of our builds. Put on one zero, their energies agreed within 0.13 meV per atom in nine of ten, but about one magnetic run in fifty ended in another state."}, "notes": ["The moments are spins alone, and a site's is that within a sphere whose radius is about 0.4 of its atom's shortest bond.", "A label such as Br1 counts that element's sites, in the structure's order.", "The values with spin–orbit coupling rest on a further run, with no atom moved and the spins started along c. All the others leave it out.", "In our tests on five chlorides and bromides, the gap in r²SCAN with a U was up to 1.5 eV too narrow."], "caution": "Some of these results are doubtful; see the notes after them.", "structure": {"cell": {"a": 10.716, "b": 7.677, "c": 9.462, "beta": 97.61}, "sites": [["Tl", "2a", 0, 0, 0], ["Ag", "2c", 0, 0, 0.5], ["Fe", "4i", 0.3937, 0, 0.7226], ["Br", "4i", 0.2581, 0, 0.5072], ["Br", "4i", 0.3053, 0, 0.9364], ["Br", "8j", 0.0267, 0.2525, 0.7227]], "relaxed_in": "r²SCAN+U+rVV10 (U = 2.5 eV on Fe)", "starting_structure": "a calculated one from the Alexandria database"}, "values": {"magnetic_order": "antiferromagnetic", "kind_of_order_is_decided_in_this_method": true, "net_moment_μB_per_formula_unit": 0.0, "site_moments_μB": {"Ag": [0.03, -0.03], "Fe": [3.87, -3.87], "Br1": [0.14, -0.14], "Br2": [0.13, -0.13], "Br3": [0.12, -0.12]}, "with_spin_orbit": {"sizes_of_spin_moments_μB": {"Fe": 3.86}}, "without_it_on_the_same_k_points": {"sizes_of_spin_moments_μB": {"Fe": 3.87}}, "list_of_orders": [{"order": "the ground state's order (spins opposed in all of the Fe–Fe pairs at 5.05 Å, none at 5.44 Å and half at 6.20 Å)", "energy_meV_per_magnetic_atom": -9.8}, {"order": "spins opposed in none of the Fe–Fe pairs at 5.05 Å, none at 5.44 Å and half at 6.20 Å", "energy_meV_per_magnetic_atom": -9.6}, {"order": "spins opposed in all of the Fe–Fe pairs at 5.05 Å, all at 5.44 Å and half at 6.20 Å", "energy_meV_per_magnetic_atom": -8.8}, {"order": "spins opposed in none of the Fe–Fe pairs at 5.05 Å, all at 5.44 Å and all at 6.20 Å", "energy_meV_per_magnetic_atom": -8.4}, {"order": "parallel spins", "energy_meV_per_magnetic_atom": 0}]}, "ground_state": {"method": "r²SCAN+U+rVV10", "program": "dft", "energy_above_hull_meV_per_atom": 40}, "notes_on_the_results": {"notes": ["By their coarse meshes of k-points, the list's energies can be several meV off.", "Spins are opposed in all of the Fe–Fe pairs at 5.05 Å and in none at 5.44 Å. The spins form (1 1 −1) layers 1.8 to 3.5 Å apart, two up and two down.", "This is the lowest state found from 18 collinear starts. The list's distances and energies, per Fe, are from rougher runs with fewer k-points, on the structure relaxed from parallel spins. With the two compared states relaxed and with the full k-points, this state lies 10.1 meV per Fe below parallel spins. The list leaves out further states, from −8.3 up.", "In its magnetic order, a distortion shifts atoms by up to 0.02 Å, which is averaged out in the structure that is given."]}}